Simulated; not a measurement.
{"reaction": "B(nPr)Cl2 → BCl2 + nPr", "what": "Loss of nPr from dichloro(propyl)borane as a radical, in the gas", "ligands": {"nPr": "propyl"}, "about": "Each species is calculated as one uncharged molecule in vacuum, in its lowest form found, whatever its form in a real solid, liquid or vapour. Molecules are chosen to fill series, and some have never been made.", "series": ["Loss of nPr from M(nPr)Cl2 as a radical, in the gas", "Loss of X from BCl2X as a radical, in the gas", "Loss of nPr from B(nPr)Z2 as a radical, in the gas"], "method": {"program": "The DFT code, in Gaussian basis sets, with all electrons and scalar relativity (X2C).", "structures": "Shapes, conformers and spins were searched with the learned potential OrbMol-v2. The lowest few of each spin were then relaxed in PBE0-D3(BJ), which also gave the harmonic vibrations. That used x2c-TZVPPall on C and H, and the energies' basis on other atoms.", "energies": "Single points on those structures, each with a search for lower electronic states, in x2c-TZVPPall (quadruple zeta from K on) with added diffuse functions, and with no counterpoise correction. Open shells are unrestricted, and so is a singlet where that lowers it. Each species has the spin that is lowest in ωB97M-V, which is the main method. ωB97M(2) is a double hybrid.", "CCSD(T)": "On restricted Hartree–Fock orbitals, in x2c-TZVPPall, plus MP2's change on going to x2c-QZVPPall with added diffuse functions. Hf to Hg instead have cc-pwCVTZ-PP and cc-pwCVQZ-PP, with core potentials. The valence is correlated, with any shells just under it, and the rest is frozen. It isn't extrapolated to a complete basis.", "thermal_terms": "An ideal gas at 1 bar, of rigid rotors with PBE0-D3(BJ)'s unscaled harmonic vibrations. The entropy of modes under about 100 cm⁻¹ is damped by Grimme's formula. Only one conformer counts, so entropies and free energies of floppy molecules are rough. All the methods share these terms, and the spin–orbit shift.", "charges_and_bond_orders": "Intrinsic charges and spin populations come from the DFT code's own form of intrinsic atomic orbitals, and bond orders are Wiberg–Mayer indices in similar orbitals.", "spin_orbit_coupling": "Only degenerate radicals' first-order lowering is counted, from their PBE0 orbitals, or for a free atom from the DFT code's built-in PBE atom."}, "check_against_measurements": "This reaction counts as unchecked, as the check had too few cases like it. On 36 measured main-group bond enthalpies (nearly all to H, halogens or alkyls, and none of them to Ga or In), ωB97M-V is off by a mean of 10 kJ/mol (3.1%), and passes the marks that were set beforehand.", "check_of_the_search": "Of 139 random reactions that were searched again, with 2.5 times the effort and other random starts, 0 of 263 species and 2 of 32 saddles came out over 4 kJ/mol lower. The largest fall in a barrier was 41 kJ/mol (13%). The reaction enthalpies moved by a mean of 0.1 kJ/mol (0.04%). That leaves out 1 whose repeat hadn't ended.", "products_less_reactants": {"enthalpy_at_298_K_kJ_per_mol": {"ωB97M-V": 439.4, "PBE0-D3(BJ)": 417.3, "r²SCAN-D4": 394.3, "ωB97M(2)": 438.3, "CCSD(T)": 428.9}, "agreement": "The 5 values agree on its sign. They span 45 kJ/mol, or 10% of ωB97M-V's.", "its_parts_kJ_per_mol": {"ωB97M-V electronic energy": 455.4, "spin–orbit shift": 0.0, "PBE0-D3(BJ) zero-point energy": -19.9, "heating to 298 K": 3.9}, "PBE0-D3(BJ)_entropy_at_298_K_J_per_mol_K": 189, "ωB97M-V_Gibbs_energy_at_1_bar_kJ_per_mol": {"298 K": 383, "500 K": 344, "700 K": 304}, "D3(BJ)_dispersion's_part_of_PBE0's_value_kJ_per_mol": 9.7}, "the_broken_bond_in_PBE0-D3(BJ)": {"ligand": "nPr", "distances_Å": {"B–C": 1.555}, "bond_order": 1.02, "relaxed_force_constant_N_per_m": 385, "ligand's_intrinsic_charge_e": -0.09, "ligand's_Bader_charge_e": -0.6, "electronic_energy_to_part_the_unrelaxed_fragments_kJ_per_mol": 478, "their_relaxation_afterwards_kJ_per_mol": {"the rest": -6, "the ligand": -39}}, "ceilings_on_the_rate": {"method": "A rough ceiling, as no path was searched: the equilibrium constant, times the rate at which the two products would rejoin if every collision of hard spheres 5 Å across did so, and at most kT/h. A barrier to rejoining, a change of spin or the need to line up makes the real rate lower, perhaps by powers of ten. It's the forward rate alone, in the high-pressure limit, so a small molecule at a reactor's pressure can be far slower, and a surface far faster. The rates aren't checked against measurements, and an error of 10 kJ/mol changes one 8-fold at 300 °C. The methods share their entropies, whose error can be tenfold too, and isn't in the spread.", "200 °C": {"log10_of_the_rate_per_s": {"ωB97M-V": -28.7, "PBE0-D3(BJ)": -26.2, "r²SCAN-D4": -23.7, "ωB97M(2)": -28.5, "CCSD(T)": -27.5}, "spread_across_methods_in_powers_of_ten": 5.0, "in_ωB97M-V": {"set_by": "the products' parting", "ΔH_kJ_per_mol": 439, "log10_of_the_prefactor_of_exp(−ΔH/RT)_per_s": 19.9}}, "300 °C": {"log10_of_the_rate_per_s": {"ωB97M-V": -20.2, "PBE0-D3(BJ)": -18.2, "r²SCAN-D4": -16.1, "ωB97M(2)": -20.1, "CCSD(T)": -19.2}, "spread_across_methods_in_powers_of_ten": 4.1, "in_ωB97M-V": {"set_by": "the products' parting", "ΔH_kJ_per_mol": 439, "log10_of_the_prefactor_of_exp(−ΔH/RT)_per_s": 19.8}}, "400 °C": {"log10_of_the_rate_per_s": {"ωB97M-V": -14.2, "PBE0-D3(BJ)": -12.5, "r²SCAN-D4": -10.7, "ωB97M(2)": -14.1, "CCSD(T)": -13.4}, "spread_across_methods_in_powers_of_ten": 3.5, "in_ωB97M-V": {"set_by": "the products' parting", "ΔH_kJ_per_mol": 438, "log10_of_the_prefactor_of_exp(−ΔH/RT)_per_s": 19.8}}}, "species": [{"species": "B(nPr)Cl2", "name": "dichloro(propyl)borane", "formula": "C3H7BCl2", "spin": "singlet", "starts_relaxed": {"by the learned potential": 32, "by DFT, until clearly higher": 3}, "in_PBE0-D3(BJ)": {"bonds_to_the_centre": [{"ligand": "nPr", "count": 1, "distances_Å": {"B–C": 1.555}, "bond_order": 1.02, "relaxed_force_constant_N_per_m": 385, "ligand's_intrinsic_charge_e": -0.09}, {"ligand": "Cl", "count": 2, "distances_Å": {"B–Cl": 1.754}, "bond_order": 1.21, "relaxed_force_constant_N_per_m": 336, "ligand's_intrinsic_charge_e": -0.08}], "angles_degrees": {"C–B–Cl": [120, 123], "Cl–B–Cl": [117]}, "centre's_charge_e": {"intrinsic": 0.24, "Bader": 2.02}, "dipole_moment_D": 1.55, "highest_filled_level_eV": -8.83, "orbital_gap_eV": 7.6, "zero_point_energy_kJ_per_mol": 263.5, "entropy_at_298_K_J_per_mol_K": 369, "strongest_harmonic_infrared_bands_[cm⁻¹,km/mol]": [[900, 93], [937, 190], [1081, 108], [1292, 50], [3118, 74]], "atoms_Å": "B 0.000 0.000 0.000; C -0.562 -2.705 2.849; C 0.100 -2.065 1.641; C -0.575 -0.765 1.226; H -1.611 -2.935 2.646; H -0.534 -2.036 3.713; H -0.066 -3.635 3.131; H 1.155 -1.875 1.855; H 0.091 -2.764 0.800; H -0.586 -0.055 2.064; H -1.641 -0.935 1.021; Cl -0.743 1.500 -0.522; Cl 1.383 -0.573 -0.906"}}, {"species": "BCl2", "name": "boron dichloride", "formula": "BCl2", "spin": "doublet", "⟨S²⟩_in_ωB97M-V": 0.752, "starts_relaxed": {"by the learned potential": 8, "by DFT, until clearly higher": 3}, "in_PBE0-D3(BJ)": {"bonds_to_the_centre": [{"ligand": "Cl", "count": 2, "distances_Å": {"B–Cl": 1.719}, "bond_order": 1.35, "relaxed_force_constant_N_per_m": 373, "ligand's_intrinsic_charge_e": -0.01}], "angles_degrees": {"Cl–B–Cl": [125]}, "centre's_charge_e": {"intrinsic": 0.02, "Bader": 1.42}, "centre's_intrinsic_spin_population": 0.88, "dipole_moment_D": 0.28, "highest_filled_level_eV": -6.45, "orbital_gap_eV": 4.4, "zero_point_energy_kJ_per_mol": 11.9, "entropy_at_298_K_J_per_mol_K": 270, "strongest_harmonic_infrared_bands_[cm⁻¹,km/mol]": [[282, 1], [703, 19], [1008, 388]], "atoms_Å": "B 0.000 0.000 0.000; Cl -1.614 -0.338 0.486; Cl 0.955 -0.980 -1.041"}}, {"species": "nPr", "name": "propyl radical", "formula": "C3H7", "smiles": "[CH2]CC", "spin": "doublet", "⟨S²⟩_in_ωB97M-V": 0.753}], "run_times": ["search over shapes, conformers and spins, with the learned potential OrbMol-v2, 3 runs (3 to 13 atoms): 9 to 62 s each on 4 vCPUs (AMD EPYC, Intel Xeon).", "PBE0-D3(BJ) relaxations and vibrations, in the DFT code, 3 runs (3 to 13 atoms): 15 to 180 s each on 4 vCPUs (AMD EPYC, Intel Xeon).", "single points in four functionals, with PBE0's charges and bond orders, in the DFT code, 3 runs (3 to 13 atoms): 13 to 66 s each on 4 vCPUs (AMD EPYC).", "CCSD(T) in a triple-zeta basis, and MP2 in a quadruple-zeta one, in the DFT code (13 atoms): 55 s on 16 vCPUs (AMD EPYC).", "CCSD(T) in a triple-zeta basis, and MP2 in a quadruple-zeta one, in the DFT code (3 atoms): 8 s on 4 vCPUs (AMD EPYC).", "CCSD(T) in a triple-zeta basis, and MP2 in a quadruple-zeta one, in the DFT code (10 atoms): 22 s on 8 vCPUs (AMD EPYC).", "PBE0-D3(BJ) single points of the two unrelaxed fragments, in the DFT code (3 atoms): 4 s on 4 vCPUs (AMD EPYC)."]}